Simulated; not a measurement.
{"formula": "NiPd14Au", "space_group": "Amm2", "property": "plasma frequency and Fermi velocity", "method": {"name": "r²SCAN", "program": "The DFT code and BoltzTraP2 26.3.1", "known_error": "In our tests on 28 metals, its plasma frequencies missed the measured ones by 13% in the median and were mostly too high, most of all in the magnets Fe and FeSn, at 1.7 and 2.6 times the measured."}, "notes": ["BoltzTraP2 interpolated the bands from 7515 irreducible k-points. The sums over the Fermi surface are at 300 K, without spin–orbit coupling. The plasma frequency is Drude's, unscreened. All electrons are taken to have one mean free path λ, which isn't calculated. Correlations that make electrons heavier are left out.", "These are the figures of the magnetic order that is given, and can change much with that order.", "The remaining notes are on the crystal's structure and ground state.", "r²SCAN can give a metal moments that are too large, or that the real one lacks, and can choose the wrong order."], "values": {"plasma_frequency_eV": 4.59, "rms_fermi_velocity_1e5_m_per_s": 3.39, "resistivity_times_mean_free_path_1e-16_ohm_m2": 10.4, "lowest_plasma_frequency_eV": 3.71, "highest_plasma_frequency_eV": 5.03, "resistivity_times_mean_free_path_along_best_axis_1e-16_ohm_m2": 8.62, "resistivity_times_mean_free_path_along_worst_axis_1e-16_ohm_m2": 14.5, "spin_polarisation_of_current_percent": 22}, "structure": {"cell": {"a": 9.094, "b": 5.509, "c": 9.551}, "sites": [["Ni", "2a", 0, 0, 0], ["Pd", "2b", 0.5, 0, 0.1729], ["Pd", "2b", 0.5, 0, 0.6732], ["Pd", "4c", 0.2467, 0, 0.8406], ["Pd", "4c", 0.2522, 0, 0.3389], ["Pd", "4d", 0, 0.2499, 0.2554], ["Pd", "4e", 0.5, 0.2492, 0.9234], ["Pd", "8f", 0.2481, 0.247, 0.0892], ["Au", "2a", 0, 0, 0.5047]], "relaxed_in": "r²SCAN", "starting_structure": "a calculated one from the Alexandria database"}, "ground_state": {"method": "r²SCAN", "program": "dft", "energy_above_hull_meV_per_atom": 29, "magnetic_order": "ferromagnetic"}, "notes_on_the_results": {"notes": ["The plasma frequency is 5.03 eV along b, 4.92 along c and 3.71 along a, with a root mean square of 4.59.", "The resistivity times λ is 8.62 × 10⁻¹⁶ Ω m² along b, 9.55 along c and 14.5 along a, with a harmonic mean of 10.4.", "The mean plasma frequency is 3.59 eV for the majority spin and 2.86 eV for the minority spin, which add in squares. In these sums the two spins have 0.12 and 0.93 states per eV and atom, with root-mean-square velocities of 7.81 and 2.25 × 10⁵ m/s. With one relaxation time, the current's spin polarisation is 22%, in favour of the majority spin."]}, "run_times": {"this_property": ["r²SCAN single point with band energies, 61 runs (16 atoms, 1,008 k-points, spin-polarised): from 2.4 min (bands at 251 k-points) to 9.3 min (bands at 160 k-points) on 16 vCPUs, summing to 5.8 h.", "BoltzTraP2, band interpolation and Boltzmann transport, 5 runs (16 atoms, 47 bands): from 20 s (65 irreducible k-points) to 88 s (2,778 irreducible k-points) on 4 vCPUs (AMD EPYC), summing to 3.4 min.", "BoltzTraP2, band interpolation and Boltzmann transport (16 atoms, 47 bands, 7,515 irreducible k-points): 3.9 min on 32 vCPUs (Intel Xeon).", "Together these used 95 vCPU-hours."]}}